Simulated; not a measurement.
{"formula": "Al8SbAs7", "space_group": "F-43m", "property": "a dopant's or impurity's charge states, levels and formation energy", "of": {"defect": "interstitial Mo"}, "series": ["Guests between the atoms in Al8SbAs7 (F-43m)", "Mo between the atoms in different crystals"], "results": {"r²SCAN": {"method": {"name": "r²SCAN supercell at one k-point, searched from several starting structures in PBEsol, corrected for its size, and set against HSE06's band edges, with the energies of the states that are stable or nearly so from a larger supercell of 128 atoms at four k-points", "program": "VASP 6.6.1 for the supercells and the alignment of the band edges, and our DFT code for the host's permittivities, gap in HSE06 and competing phases, with our own scripts for the search, the relaxations and the size correction", "known_error": "As it's run here, against 10 measured levels of interstitials (all in Si or Ge), this method was 0.08 eV off on average, or 7% of the gap (18% at worst), where guessing mid-gap is 27% off. Any that it didn't find in the gap (2) count as at its edge. That passed our mark. As it's run here, against 33 measured levels of 4d and 5d metals on a site (21 in Si or Ge), this method was 0.18 eV off on average, or 14% of the gap (35% at worst), and mostly too high, where guessing mid-gap is 26% off. Any that it didn't find in the gap (5) count as at its edge. That passed our mark. The tests of the method as it's run here weren't blind: the calculation, and our rules for which values count, were refined after results on those cases had been seen, though nothing was fitted to them. Formation energies were checked only for 8 interstitial 3d metals in Si, and were 0.43 eV (16%) from measured ones on average, and mostly too low.", "formation_energies": "They are VASP's, all lowered by 0.02 eV, which is our DFT code's difference from it on single points at a charge of +1, each with its own elements. That is because VASP's PAW files here are lighter."}, "values": {"host_band_gap_in_HSE06_eV": 1.65, "stable_charges": [2, 1, 0], "further_charges_may_be_stable": true, "transition_levels": [{"charges": "+2/+1", "above_valence_band_eV": 0.29, "below_conduction_band_eV": 1.36}, {"charges": "+1/0", "above_valence_band_eV": 0.97, "below_conduction_band_eV": 0.69}], "formation_energy_with_fermi_level_at_valence_band_top_eV": {"+3": 1.95, "+2": 1.74, "+1": 2.04, "0": 3.0}, "formation_energy_with_fermi_level_in_mid_gap_eV": 2.86, "growth_for_these_energies": {"favours_the_defect": "most", "chemical_potentials_from_elements_at_0_K_eV": {"Mo": -0.16}, "in_equilibrium_with": ["the phases into which the crystal would decompose, in its place", "elemental Sb", "solid Mo₃Al from the Materials Project", "solid AlSb from the Materials Project"]}, "unpaired_electrons": {"+2": 2, "+1": 1, "0": 0}, "capture_of_a_carrier": {"check_of_the_relaxation_energy": {"method": "r²SCAN in VASP, on its own structures, corrected for each cell's size", "in_the_first_supercell_at_one_k_point_eV": 0.16, "in_128_atoms_with_four_k_points_eV": 0.15}, "charge_before": 0, "captures": "hole", "zero_phonon_line_eV": 0.97, "relaxation_energy_eV": 0.16, "mean_phonon_energy_meV": 38, "huang_rhys_factor": 4.2, "classical_barrier_to_nonradiative_capture_eV": 1.03, "emission_peak_if_radiative_eV": 0.81, "emission_width_at_300_K_eV": 0.23}}, "bader_charges": {"method": "Bader's partition of r²SCAN's density in our DFT code, on VASP's structures and spins, in units of e. They are usually much smaller than formal charges.", "by_the_cell's_charge": {"+2": {"guest": 0.2, "nearest_neighbours": [{"element": "Al", "count": 4, "mean_charge": 2.06, "in_the_perfect_crystal": 2.08}, {"element": "Sb", "count": 1, "mean_charge": -1.68, "in_the_perfect_crystal": -1.97}, {"element": "As", "count": 5, "mean_charge": -1.94, "in_the_perfect_crystal": -2.09}]}, "+1": {"guest": -0.14, "nearest_neighbours": [{"element": "Al", "count": 4, "mean_charge": 2.07, "in_the_perfect_crystal": 2.08}, {"element": "Sb", "count": 1, "mean_charge": -1.75, "in_the_perfect_crystal": -1.97}, {"element": "As", "count": 5, "mean_charge": -1.98, "in_the_perfect_crystal": -2.09}]}, "0": {"guest": -0.46, "nearest_neighbours": [{"element": "Al", "count": 4, "mean_charge": 2.08, "in_the_perfect_crystal": 2.08}, {"element": "Sb", "count": 1, "mean_charge": -1.85, "in_the_perfect_crystal": -1.97}, {"element": "As", "count": 5, "mean_charge": -2.01, "in_the_perfect_crystal": -2.09}]}}}, "second_code": {"method": "Our DFT code repeated the stable states in r²SCAN as single points on VASP's structures and spins, with its own PAW files and its own energies of the elements. It then searched each for a lower electronic state, with the spin free and the atoms held. The structures, the band edges, any change in a larger supercell and any hydrogen-like estimate are taken from the first calculation, so those aren't checked.", "levels_above_valence_band": {"(+2/+1)": {"VASP_eV": 0.29, "dft_eV": 0.31, "difference_as_percent_of_the_gap": 0.8}, "(+1/0)": {"VASP_eV": 0.97, "dft_eV": 0.98, "difference_as_percent_of_the_gap": 0.6}}, "formation_energy_from_the_elements_in_mid_gap": {"VASP_eV": 2.72, "dft_eV": 2.7, "difference_as_percent": -0.8}, "search_by_charge": {"+2": "It found no state more than 0.05 eV lower.", "+1": "It found no state more than 0.05 eV lower.", "0": "It found no state more than 0.05 eV lower."}}, "g0w0": {"method": "Our DFT code ran G₀W₀ from r²SCAN, without spin–orbit coupling, on the host's own cell, with a k-mesh of 2×2×2, and on the defect's closed shells, with the supercell's 64 sites and one k-point. A closed shell's quasiparticle gives the level with the atoms held, and our own code corrects that for the cell's size, taking its charge as a point. VASP's energy of the relaxation that follows is added where an electron leaves, and subtracted where one arrives. A level that takes several electrons at once is the mean of its steps. These levels weren't converged in the cell's size or checked against measurements, and a d or f level can depend strongly on the functional from which G₀W₀ starts.", "host's_gap_eV": 1.96, "levels": {"(+1/0)": {"r²SCAN's_level_as_percent_of_HSE06's_gap": 59, "G₀W₀'s_level_above_its_valence_band_eV": 1.06, "as_percent_of_its_gap": 54, "steps": [{"from_charge": 0, "to_charge": 1, "G₀W₀'s_level_with_the_atoms_held_eV": 0.87, "r²SCAN's_relaxation_energy_eV": 0.16, "further_fall_to_the_orientation_as_found_eV": 0.06, "note": "That relaxation is to the final state as relaxed again from its copy nearest the initial structure. The further fall is probably an artefact of this supercell and its k-point. It enters the level as a relaxation does, since the larger supercell's change counts from the orientation as found.", "change_in_a_larger_supercell_eV": -0.03}]}}}}, "HSE06": {"method": {"name": "HSE06 supercell at one k-point, with the atoms relaxed from where r²SCAN left them after a search in PBEsol, and corrected for its size, with r²SCAN's changes of energy in a larger supercell of 128 atoms at four k-points", "program": "Our DFT code, after the semilocal runs in VASP 6.6.1, with our own scripts for the search, the relaxations and the size correction", "known_error": "As it's run here, against 9 measured levels of interstitials (all in Si or Ge), this method was 0.13 eV off on average, or 12% of the gap (28% at worst), where guessing mid-gap is 26% off. Any that it didn't find in the gap (2) count as at its edge. That missed our pass mark, since it lacked over a fifth of the levels. It gave no value for 1 more. As it's run here, against 33 measured levels of 4d and 5d metals on a site (21 in Si or Ge), this method was 0.12 eV off on average, or 10% of the gap (32% at worst), and mostly too high, where guessing mid-gap is 26% off. Any that it didn't find in the gap (6) count as at its edge. That passed our mark. The tests of the method as it's run here weren't blind: the calculation, and our rules for which values count, were refined after results on those cases had been seen, though nothing was fitted to them."}, "values": {"host_band_gap_eV": 1.66, "stable_charges": [2, 1, 0], "further_charges_may_be_stable": true, "transition_levels": [{"charges": "+2/+1", "above_valence_band_eV": 0.24, "below_conduction_band_eV": 1.42}, {"charges": "+1/0", "above_valence_band_eV": 0.93, "below_conduction_band_eV": 0.73}], "capture_of_a_carrier": {"check_of_the_relaxation_energy": {"method": "r²SCAN in VASP, on its own structures, corrected for each cell's size", "in_the_first_supercell_at_one_k_point_eV": 0.16, "in_128_atoms_with_four_k_points_eV": 0.15}, "charge_before": 0, "captures": "hole", "zero_phonon_line_eV": 0.93, "relaxation_energy_eV": 0.2, "mean_phonon_energy_meV": 34, "huang_rhys_factor": 5.9, "classical_barrier_to_nonradiative_capture_eV": 0.67, "emission_peak_if_radiative_eV": 0.73, "emission_width_at_300_K_eV": 0.26}}}, "DD-RSH-CAM": {"method": {"name": "DD-RSH-CAM supercell at one k-point, with the atoms relaxed from where r²SCAN left them after a search in PBEsol, and corrected for its size, with r²SCAN's changes of energy in a larger supercell of 128 atoms at four k-points", "program": "Our DFT code, after the semilocal runs in VASP 6.6.1, with our own scripts for the search, the relaxations and the size correction", "known_error": "As it's run here, against 9 measured levels of interstitials (all in Si or Ge), this method was 0.23 eV off on average, or 20% of the gap (54% at worst), and mostly too high, where guessing mid-gap is 26% off. Any that it didn't find in the gap (2) count as at its edge. That missed our pass mark, since it lacked over a fifth of the levels. It gave no value for 1 more. As it's run here, against 31 measured levels of 4d and 5d metals on a site (21 in Si or Ge), this method was 0.17 eV off on average, or 13% of the gap (32% at worst), and mostly too high, where guessing mid-gap is 25% off. Any that it didn't find in the gap (6) count as at its edge. That passed our mark. It gave no value for 2 more. The tests of the method as it's run here weren't blind: the calculation, and our rules for which values count, were refined after results on those cases had been seen, though nothing was fitted to them."}, "values": {"host_band_gap_eV": 1.78, "stable_charges": [2, 1, 0], "further_charges_may_be_stable": true, "transition_levels": [{"charges": "+2/+1", "above_valence_band_eV": 0.34, "below_conduction_band_eV": 1.44}, {"charges": "+1/0", "above_valence_band_eV": 1.02, "below_conduction_band_eV": 0.76}], "capture_of_a_carrier": {"check_of_the_relaxation_energy": {"method": "r²SCAN in VASP, on its own structures, corrected for each cell's size", "in_the_first_supercell_at_one_k_point_eV": 0.16, "in_128_atoms_with_four_k_points_eV": 0.15}, "charge_before": 0, "captures": "hole", "zero_phonon_line_eV": 1.02, "relaxation_energy_eV": 0.2, "mean_phonon_energy_meV": 35, "huang_rhys_factor": 5.8, "classical_barrier_to_nonradiative_capture_eV": 0.83, "emission_peak_if_radiative_eV": 0.82, "emission_width_at_300_K_eV": 0.26}}}}, "agreement": "The functionals r²SCAN, HSE06 and DD-RSH-CAM agree that this defect can turn positive (a donor level), and that it is stable at a charge of +2, +1 and 0. A level counts here however deep it is, and needn't dope the crystal. Further charges may be stable in each. Of the levels that can be compared, (+2/+1) differs most: r²SCAN, HSE06 and DD-RSH-CAM put it 18%, 14% and 19% of the way up their gaps, and differ by 5% of the gap. These results aren't independent: the hybrids start from r²SCAN's structures and spins, or from each other's, and try no other charge, and r²SCAN takes HSE06's band edges.", "formation_energy_from_the_elements_in_mid_gap": {"about": "The guest comes from its element at 0 K, and any atom that it replaces returns to its own, so no compound limits their chemical potentials. The Fermi level is in the middle of HSE06's gap, and each method has its own lowest charge there. The elements have r²SCAN's structures and magnetic orders in each method, but for weak moments and moves worth under 0.05 eV, and any change that r²SCAN found in a larger supercell is added in each. Unless it's noted otherwise, the r²SCAN and rev-vdW-DF2 values are VASP's, shifted by our DFT code's difference from it on single points in r²SCAN. The HSE06 value comes from the same code and supercells as its levels, with no dispersion forces. The rev-vdW-DF2 value comes from single points in VASP on r²SCAN's structures and spins, at each charge within 0.5 eV of the lowest in r²SCAN. HSE06's and rev-vdW-DF2's formation energies haven't been checked against measurements. HSE06's value rests on elemental Mo, and a hybrid is poorly suited to a metal with partly filled d bands.", "r²SCAN": {"program": "VASP, shifted towards our DFT code", "charge": 1, "energy_eV": 2.7}, "HSE06": {"program": "our DFT code", "charge": 1, "energy_eV": 2.56, "by_charge_with_fermi_level_at_valence_band_top_eV": {"+2": 1.48, "+1": 1.73, "0": 2.66}}, "rev-vdW-DF2": {"program": "VASP, shifted towards our DFT code", "charge": 1, "energy_eV": 2.84}, "agreement": {"on_the_sign": "they agree", "spread_eV": 0.28, "spread_as_percent_of_the_mean_size": 10}}, "explaining_quantities": {"about": "These are for the first supercell, and the charges that came out stable, except those whose energy is only an estimate. Each functional relaxes from the last one's structure, and stops once it's predicted to gain under 8 meV more (16 in r²SCAN, after its first step), so distances may be a few hundredths of an Å off its own minimum, or still the last one's. One k-point can split bonds that should be equal, by as much as 6% for a soft centre in a narrow gap, and so a splitting of that size doesn't show a real distortion. A guest's move off its site may be false too. Orbitals are Kohn–Sham ones at the supercell's one k-point, which misses the band edges, and count from that functional's own valence-band top with no correction for the cell's charge, so they aren't transition levels. The nearest atoms needn't all be bonded.", "host_band_edges_on_r²SCAN's_structure_with_the_mean_potentials_aligned": {"r²SCAN": {"valence_band_top_eV": 0.0, "conduction_band_bottom_eV": 1.37}, "HSE06": {"valence_band_top_eV": -0.25, "conduction_band_bottom_eV": 1.4}}, "host_static_permittivity_in_r²SCAN_principal_values": [10.5, 10.5, 10.5], "r²SCAN": {"moments_and_shares": "within VASP's atomic spheres", "by_charge": {"+2": {"nearest_atoms_Å": {"Al": [2.61, 2.68, 2.68, 2.68], "As": [2.85, 2.85, 2.85, 2.85, 2.85], "Sb": [2.85]}, "largest_move_of_a_host_atom_Å": 0.18, "the_cell's_moment_μB": 2, "moment_on_the_guest_μB": 1.41, "highest_filled_orbital": {"eV": 0.04, "percent_on_the_guest": 72}, "lowest_empty_orbital": {"eV": 0.66, "percent_on_the_guest": 73}}, "+1": {"nearest_atoms_Å": {"Al": [2.57, 2.58, 2.66, 2.66], "As": [2.85, 2.86, 2.86, 2.86, 2.91], "Sb": [2.86]}, "largest_move_of_a_host_atom_Å": 0.14, "the_cell's_moment_μB": 1, "moment_on_the_guest_μB": 0.7, "highest_filled_orbital": {"eV": 0.3, "percent_on_the_guest": 70}, "lowest_empty_orbital": {"eV": 1.03, "percent_on_the_guest": 73}}, "0": {"nearest_atoms_Å": {"Al": [2.56, 2.56, 2.56, 2.6], "As": [2.86, 2.86, 2.87, 2.87, 2.88], "Sb": [2.93]}, "largest_move_of_a_host_atom_Å": 0.09, "the_cell's_moment_μB": 0, "highest_filled_orbital": {"eV": 0.67, "percent_on_the_guest": 74}, "lowest_empty_orbital": {"eV": 1.83, "percent_on_the_guest": 8}}}}, "HSE06": {"moments_and_shares": "Hirshfeld's and Voronoi's, in our DFT code", "by_charge": {"+2": {"nearest_atoms_Å": {"Al": [2.62, 2.69, 2.69, 2.7], "As": [2.82, 2.83, 2.84, 2.84, 2.83], "Sb": [2.85]}, "largest_move_of_a_host_atom_Å": 0.2, "the_cell's_moment_μB": 2, "moment_on_the_guest_μB": 1.43, "highest_filled_orbital": {"eV": -0.13, "percent_on_the_guest": 39}, "lowest_empty_orbital": {"eV": 1.18, "percent_on_the_guest": 47}}, "+1": {"nearest_atoms_Å": {"Al": [2.57, 2.58, 2.68, 2.68], "As": [2.84, 2.85, 2.85, 2.85, 2.88], "Sb": [2.85]}, "largest_move_of_a_host_atom_Å": 0.15, "the_cell's_moment_μB": 1, "moment_on_the_guest_μB": 0.71, "highest_filled_orbital": {"eV": 0.18, "percent_on_the_guest": 43}, "lowest_empty_orbital": {"eV": 1.55, "percent_on_the_guest": 43}}, "0": {"nearest_atoms_Å": {"Al": [2.56, 2.56, 2.56, 2.61], "As": [2.85, 2.85, 2.86, 2.86, 2.87], "Sb": [2.92]}, "largest_move_of_a_host_atom_Å": 0.1, "the_cell's_moment_μB": 0, "highest_filled_orbital": {"eV": 0.57, "percent_on_the_guest": 46}, "lowest_empty_orbital": {"eV": 2.12, "percent_on_the_guest": 1}}}}, "DD-RSH-CAM": {"moments_and_shares": "Hirshfeld's and Voronoi's, in our DFT code", "by_charge": {"+2": {"nearest_atoms_Å": {"Al": [2.63, 2.69, 2.69, 2.7], "As": [2.82, 2.83, 2.83, 2.83, 2.83], "Sb": [2.85]}, "largest_move_of_a_host_atom_Å": 0.2, "the_cell's_moment_μB": 2, "moment_on_the_guest_μB": 1.5, "highest_filled_orbital": {"eV": -0.17, "percent_on_the_guest": 34}, "lowest_empty_orbital": {"eV": 1.42, "percent_on_the_guest": 44}}, "+1": {"nearest_atoms_Å": {"Al": [2.57, 2.58, 2.68, 2.68], "As": [2.84, 2.84, 2.84, 2.85, 2.88], "Sb": [2.85]}, "largest_move_of_a_host_atom_Å": 0.15, "the_cell's_moment_μB": 1, "moment_on_the_guest_μB": 0.74, "highest_filled_orbital": {"eV": 0.11, "percent_on_the_guest": 41}, "lowest_empty_orbital": {"eV": 1.77, "percent_on_the_guest": 39}}, "0": {"nearest_atoms_Å": {"Al": [2.56, 2.56, 2.56, 2.6], "As": [2.84, 2.84, 2.86, 2.86, 2.86], "Sb": [2.92]}, "largest_move_of_a_host_atom_Å": 0.1, "the_cell's_moment_μB": 0, "highest_filled_orbital": {"eV": 0.48, "percent_on_the_guest": 46}, "lowest_empty_orbital": {"eV": 2.24, "percent_on_the_guest": 1}}}}}, "structure": {"host": {"relaxed_in": "r²SCAN", "relaxed_by": "our DFT code", "cell": {"a": 11.485}, "sites": [["Al", "16e", 0.13, 0.13, 0.13], ["Al", "16e", 0.6246, 0.6246, 0.6246], ["Sb", "4a", 0, 0, 0], ["As", "4b", 0.5, 0.5, 0.5], ["As", "24g", 0.5005, 0.25, 0.25]], "starting_structure": "an ordered model of a disordered alloy, made by putting other elements into a structure from the Materials Project or the Crystallography Open Database and relaxing it with the learned potential PET-OMat"}, "defect_in_r²SCAN": {"supercell_vectors_Å": [[0.0, 11.485, 0.0], [-11.485, 0.0, 0.0], [0.0, 0.0, 11.485]], "the_16_nearest_atoms_from_the_guest_by_charge_Å": {"+2": [["Al", 1.57, 1.57, -1.37], ["Al", -1.61, -1.61, -1.4], ["Al", 1.54, -1.55, 1.55], ["Al", -1.55, 1.54, 1.55], ["As", 0.01, -2.85, 0.03], ["As", -2.85, 0.01, 0.03], ["Sb", -0.03, -0.03, -2.85], ["As", 2.85, -0.05, 0.04], ["As", -0.04, 2.85, 0.04], ["As", -0.01, -0.01, 2.85], ["Al", 1.51, 4.24, 1.41], ["Al", 4.24, 1.51, 1.41], ["Al", -4.25, -1.53, 1.41], ["Al", -1.53, -4.25, 1.41], ["Al", 1.44, 1.44, 4.31], ["Al", -1.48, 4.31, -1.43]], "+1": [["Al", 1.47, 1.5, -1.47], ["Al", -1.47, 1.52, 1.48], ["Al", -1.59, -1.42, -1.59], ["Al", 1.59, -1.41, 1.59], ["As", 0.01, 0.0, 2.85], ["As", -2.86, -0.01, -0.01], ["Sb", 0.0, -2.86, 0.0], ["As", 0.0, -0.01, -2.86], ["As", 2.86, -0.01, 0.0], ["As", 0.0, 2.91, 0.0], ["Al", -4.24, 1.38, -1.52], ["Al", 4.24, 1.38, 1.52], ["Al", 1.52, 1.38, 4.24], ["Al", -1.52, 1.38, -4.24], ["Al", -1.45, -1.45, 4.31], ["Al", 4.31, -1.46, -1.44]], "0": [["Al", 1.5, 1.5, -1.42], ["Al", 1.46, -1.48, 1.49], ["Al", -1.48, 1.46, 1.49], ["Al", -1.53, -1.53, -1.44], ["As", 2.86, -0.03, -0.01], ["As", -0.03, 2.86, -0.01], ["As", 0.01, -2.87, -0.03], ["As", -2.87, 0.01, -0.03], ["As", 0.0, 0.0, 2.88], ["Sb", -0.01, -0.01, -2.93], ["Al", 1.49, 4.23, 1.36], ["Al", 4.23, 1.49, 1.36], ["Al", -1.51, -4.25, 1.35], ["Al", -4.25, -1.51, 1.35], ["Al", 1.43, 1.43, 4.28], ["Al", -1.45, -1.45, 4.28]]}}}, "notes": {"on all the methods": ["Charges from +4 to 0 were calculated, in a supercell of 64 atoms whose images lie 11.5 Å apart. There, at one mean-value k-point, away from Γ, VASP relaxed 146 defect structures with PBEsol, and then, with r²SCAN, the best at each charge that the defect held. A relaxation stops, often at its first step in the second functional, once it is predicted to gain under 4 meV more in the first or 8 meV in the second (16 after its first step), and that gain is counted. One that runs out of steps may have up to 50 meV left. The size correction (after Kumagai and Oba) uses a static permittivity of 10.5. Of the structures in PBEsol, 96 began from random places, at charges of +3, +2, +1 and 0. An earlier best structure at each such charge was also relaxed further in PBEsol, towards a tolerance of 0.2 meV. Where PBEsol left other forms near the best there, the lowest few were relaxed in r²SCAN too. That stage, with its finds carried to nearby charges, lowered the first supercell's own state by 0.06 eV at +1.", "Only its likeliest places and some random ones were calculated, so a lower one may have been missed.", "A guest that takes a host atom's site, and leaves that atom between the others, can count as this defect too, but the search often misses such forms. The values aren't compared with those of the two as separate defects, which may cost less.", "Only the nearest neighbours are listed, so longer bonds may be left out.", "Every value leaves out spin–orbit coupling, which in r²SCAN narrows the host's gap by 0.13 eV (9%).", "The host was relaxed with its symmetry kept. On a coarser k-mesh that both codes took, VASP's gap with the supercell's PAW files differs from our DFT code's in HSE06 by +0.020 eV (+1.2%), and in DD-RSH-CAM by +0.085 eV (+4.8%). The conduction-band bottom is set by our DFT code's gap, so depths below it from VASP's cells would change by as much against VASP's own.", "DD-RSH-CAM's share of exact exchange comes from the electronic permittivity in r²SCAN, and wasn't made self-consistent. Fitted to the screening in the random-phase approximation on r²SCAN's bands, its inverse range is 1.18 Å⁻¹.", "The search can still miss a lower structure. In 91 settled defects of a random sample, twelve further random starting structures at each charge that they held lowered the least energy at some Fermi level by over 0.1 eV in 11, in r²SCAN's first supercell. The median of those falls was 0.4 eV (17% of the gap), and the largest 1.9 eV. Counting unstable charges too, 27 of 424 states fell by over 0.1 eV. This record's search had one more round than was tested there, and how often that still misses a structure wasn't measured.", "At a charge of +1, the search's last stage replaced its earlier state, for a gain of under 0.5 eV. That earlier state could still be the lower in a larger supercell or a hybrid.", "To scale any error here, 0.1 eV is 6% of this crystal's gap in HSE06. The tests and other runs of ours that the methods' notes cite mostly used earlier builds of the programs."], "on r²SCAN": ["Aligned by the mean electrostatic potential, HSE06's valence-band top lies 0.25 eV below r²SCAN's, and its conduction-band bottom 0.03 eV above r²SCAN's, whose gap is 1.37 eV with the supercell's settings. Unless it is said below, a deep level stays put while those edges move, so its depth changes by that edge's shift.", "With r²SCAN, VASP also relaxed the states that are stable or nearly so in a larger supercell, of 128 atoms whose images lie 16.2 Å apart, and corrected them likewise. That changed their energies by +0.03 eV at +3, +0.04 eV at +2, +0.06 eV at +1 and +0.03 eV at 0. In that cell they and the perfect crystal were last relaxed with four k-points in place of one, which by itself changed their energies by up to 0.03 eV. The results include those changes, while the structures and the relaxation that follows a capture are the first cell's. Any other charge takes the change of the nearest one that was repeated. Counting from the valence-band top, the first cell alone gave (+2/+1) at 0.27 eV; (+1/0) at 1.00 eV.", "At a charge of +2, with two unpaired electrons and 86% of the atoms' spin on one Mo, it has 4 Al at 2.61 to 2.68 Å, 1 Sb at 2.85 Å and 5 As at 2.85 Å. At a charge of +1, with one unpaired electron and 80% of the atoms' spin on one Mo, it has 4 Al at 2.57 to 2.66 Å, 5 As at 2.85 to 2.91 Å and 1 Sb at 2.86 Å. At a charge of 0, it has 4 Al at 2.56 to 2.60 Å, 5 As at 2.87 Å and 1 Sb at 2.93 Å.", "These energies put the crystal 20 meV per atom above its competing phases of other formulas, which is within the functional's error, so it is taken as level with them, which narrows the chemical potentials' range or fixes them. From its element at 0 K, whatever else that would form, it costs 0.16 eV less.", "At a charge of 0 the defect can capture a hole from the valence-band top, which frees 0.97 eV. The atoms then move, by 1.7 amu^½ Å in mass-weighted distance, and give 0.16 eV to phonons, so the emission peaks at 0.81 eV. Of that relaxation, 0.04 eV is the correction for the cell's size, mostly for the ions' polarisation beyond it. The motion and its forces are only those within the cell. By the forces that set off that motion, the phonons' mean energy is 38 meV, and so the Huang–Rhys factor is 4.2. That makes the band 0.18 eV wide at half its height in the cold, and 0.23 eV at 300 K. The two states' parabolas cross 1.0 eV up, which is the classical barrier to capture without light. Any error in HSE06's gap passes into these energies. The two charges' structures weren't found in matching places and orientations, and copies that are alike in the crystal can differ in energy in this supercell at its one k-point. So the final state was relaxed again from its copy nearest the initial structure, and ended 0.06 eV higher. The forces lead towards that copy, so the relaxation and distance above are to it. Stiff modes rule the phonons' mean energy, so the Huang–Rhys factor is a lower bound. This isn't the light of a transition within Mo's own d or f shells, which wasn't calculated. In our tests of an earlier version of this method in GaN, emission peaks were 0.15 to 0.9 eV too low, or 4 to 26% of its gap.", "Where Mo has a partly filled d or f shell, its levels are less sure, since r²SCAN misplaces such a shell. No run was made at a negative charge, since the search stops where PBEsol shows no level of the defect's own for more electrons, so such a state isn't ruled out. That near the valence-band top, and at so high a charge, (+2/+1) may not lie in the gap at all, given the error of the correction for the cell's size.", "With the Fermi level at the valence-band top, the formation energy is 3.03 eV at a charge of +4. By these runs that charge is never stable, and in a larger cell the defect may not keep it.", "The size correction reaches 1.8 eV in the first supercell, so the energy at a charge of +3 is less sure.", "The chemical potentials rest on energies at 0 K in r²SCAN, by our DFT code, of the elements, the host and any competing phases, each relaxed within its symmetry and searched for lower magnetic states in small cells. Those phases were picked from lists of known and predicted crystals by earlier calculations and learned potentials' estimates, so one may have been missed. Unmeasured cells that seem to be only the host with a little of the guest weren't counted."], "on HSE06": ["Our DFT code then relaxed the perfect cell and five of the defect's structures in HSE06, on the same lattice. The perfect cell's atoms moved by up to 0.01 Å, which gained 0.00 eV, and the defect's structures were given the same moves beforehand. The valence-band top and the gap of 1.66 eV are HSE06's by our DFT code for the crystal's own cell, whose atoms were relaxed likewise, but on a k-mesh and with its symmetry kept. That widened the gap by 0.01 eV.", "At each structure's end our DFT code searched for a lower electronic state, with the net spin free. The atoms were held in that search, so it can miss a state that is lower only once they have moved. At a charge of +4 it found a state 0.05 eV lower, with a net moment of 0.0 μB, which isn't counted, since a carrier is in a band or a wide orbital there, which gains too much by exchange with itself in so small a cell.", "With r²SCAN, VASP also relaxed the states that are stable or nearly so in a larger supercell, of 128 atoms whose images lie 16.2 Å apart, and corrected them likewise. That changed their energies by +0.03 eV at +3, +0.04 eV at +2, +0.06 eV at +1 and +0.03 eV at 0. In that cell they and the perfect crystal were last relaxed with four k-points in place of one, which by itself changed their energies by up to 0.03 eV. HSE06 wasn't run in that cell, and its energies at those charges are given the same changes. Any other charge takes the change of the nearest one that was repeated.", "As the Fermi level rises through the gap, the defect's charge goes from +2 to +1, then 0. (+2/+1) lies 0.24 eV above the valence-band top and 1.42 eV below the conduction-band bottom. (+1/0) lies 0.93 eV above the valence-band top and 0.73 eV below the conduction-band bottom. No negative state was found to be stable in the gap.", "Counting from the valence-band top, the study from r²SCAN's energies, in HSE06's gap of 1.65 eV on r²SCAN's structure, has (+2/+1) at 0.29 eV; (+1/0) at 0.97 eV.", "At a charge of +2, with two unpaired electrons and 71% of the atoms' spin on one Mo, it has 4 Al at 2.62 to 2.70 Å, 5 As at 2.83 Å and 1 Sb at 2.85 Å. At a charge of +1, with one unpaired electron and 70% of the atoms' spin on one Mo, it has 4 Al at 2.57 to 2.68 Å, 5 As at 2.84 to 2.88 Å and 1 Sb at 2.85 Å. At a charge of 0, it has 4 Al at 2.56 to 2.61 Å, 5 As at 2.86 Å and 1 Sb at 2.92 Å.", "The defect's own relaxation in HSE06 gained 0.05 eV at +4, 0.03 eV at +3, 0.03 eV at +2, 0.03 eV at +1 and 0.02 eV at 0.", "At a charge of 0 the defect can capture a hole from the valence-band top, which frees 0.93 eV. The atoms then move, by 1.5 amu^½ Å in mass-weighted distance, and give 0.20 eV to phonons, so the emission peaks at 0.73 eV. Of that relaxation, 0.04 eV is the correction for the cell's size, mostly for the ions' polarisation beyond it. The motion and its forces are only those within the cell. By the forces that set off that motion, the phonons' mean energy is 34 meV, and so the Huang–Rhys factor is 5.9. That makes the band 0.19 eV wide at half its height in the cold, and 0.26 eV at 300 K. The two states' parabolas cross 0.67 eV up, which is the classical barrier to capture without light. Any error in HSE06's gap passes into these energies. Stiff modes rule the phonons' mean energy, so the Huang–Rhys factor is a lower bound. This isn't the light of a transition within Mo's own d or f shells, which wasn't calculated. This hybrid's light, as it's calculated here, wasn't checked against measurement.", "Where Mo has a partly filled d or f shell, its levels are less sure, since its starting structures and spins come from semilocal functionals, and a hybrid too can misplace such a shell. No run was made at a negative charge, since the search stops where PBEsol shows no level of the defect's own for more electrons, so such a state isn't ruled out. That near the valence-band top, and at so high a charge, (+2/+1) may not lie in the gap at all, given the error of the correction for the cell's size."], "on DD-RSH-CAM": ["Our DFT code then relaxed the perfect cell and five of the defect's structures in DD-RSH-CAM, on the same lattice. The perfect cell's atoms moved by up to 0.01 Å, which gained 0.00 eV, and the defect's structures were given the same moves beforehand. The valence-band top and the gap of 1.78 eV are DD-RSH-CAM's by our DFT code for the crystal's own cell, whose atoms were relaxed likewise, but on a k-mesh and with its symmetry kept. That hardly changed the gap. DD-RSH-CAM's share of exact exchange falls from 100% at short range to 12% at long range, which is the inverse of the crystal's electronic permittivity, and is half way between at 0.4 Å.", "At each structure's end our DFT code searched for a lower electronic state, with the net spin free. The atoms were held in that search, so it can miss a state that is lower only once they have moved. At a charge of +4 it found a state 0.18 eV lower, with a net moment of 2.0 μB, which isn't counted, since a carrier is in a band or a wide orbital there, which gains too much by exchange with itself in so small a cell.", "With r²SCAN, VASP also relaxed the states that are stable or nearly so in a larger supercell, of 128 atoms whose images lie 16.2 Å apart, and corrected them likewise. That changed their energies by +0.03 eV at +3, +0.04 eV at +2, +0.06 eV at +1 and +0.03 eV at 0. In that cell they and the perfect crystal were last relaxed with four k-points in place of one, which by itself changed their energies by up to 0.03 eV. DD-RSH-CAM wasn't run in that cell, and its energies at those charges are given the same changes. Any other charge takes the change of the nearest one that was repeated.", "As the Fermi level rises through the gap, the defect's charge goes from +2 to +1, then 0. (+2/+1) lies 0.34 eV above the valence-band top and 1.44 eV below the conduction-band bottom. (+1/0) lies 1.02 eV above the valence-band top and 0.76 eV below the conduction-band bottom. No negative state was found to be stable in the gap.", "Counting from the valence-band top, the study from r²SCAN's energies, in HSE06's gap of 1.7 eV, has (+2/+1) at 0.29 eV; (+1/0) at 0.97 eV. That puts (+2/+1) 1.36 eV and (+1/0) 0.68 eV below HSE06's conduction-band bottom.", "At a charge of +2, with two unpaired electrons and 74% of the atoms' spin on one Mo, it has 4 Al at 2.63 to 2.70 Å, 5 As at 2.83 Å and 1 Sb at 2.85 Å. At a charge of +1, with one unpaired electron and 73% of the atoms' spin on one Mo, it has 4 Al at 2.57 to 2.68 Å, 5 As at 2.84 to 2.88 Å and 1 Sb at 2.85 Å. At a charge of 0, it has 4 Al at 2.56 to 2.60 Å, 5 As at 2.85 Å and 1 Sb at 2.92 Å.", "The defect's own relaxation in DD-RSH-CAM gained 0.04 eV at +4, 0.03 eV at +3, 0.03 eV at +2, 0.02 eV at +1 and 0.02 eV at 0.", "At a charge of 0 the defect can capture a hole from the valence-band top, which frees 1.02 eV. The atoms then move, by 1.5 amu^½ Å in mass-weighted distance, and give 0.20 eV to phonons, so the emission peaks at 0.82 eV. Of that relaxation, 0.04 eV is the correction for the cell's size, mostly for the ions' polarisation beyond it. The motion and its forces are only those within the cell. By the forces that set off that motion, the phonons' mean energy is 35 meV, and so the Huang–Rhys factor is 5.8. That makes the band 0.20 eV wide at half its height in the cold, and 0.26 eV at 300 K. The two states' parabolas cross 0.83 eV up, which is the classical barrier to capture without light. Any error in DD-RSH-CAM's gap passes into these energies. Stiff modes rule the phonons' mean energy, so the Huang–Rhys factor is a lower bound. This isn't the light of a transition within Mo's own d or f shells, which wasn't calculated. This hybrid's light, as it's calculated here, wasn't checked against measurement.", "Where Mo has a partly filled d or f shell, its levels are less sure, since its starting structures and spins come from semilocal functionals, and a hybrid too can misplace such a shell. No run was made at a negative charge, since the search stops where PBEsol shows no level of the defect's own for more electrons, so such a state isn't ruled out."]}, "run_times": ["HSE06 single point, with a search for lower states, in our DFT code, 2 runs (64 to 65 atoms): 121 to 1,339 s each on 8 vCPUs (AMD EPYC, Intel Xeon).", "HSE06 relaxation, with a search for lower states, in our DFT code, 7 runs (64 to 65 atoms): 130 to 1,287 s each on 8 vCPUs (AMD EPYC, Intel Xeon).", "HSE06 band edges of the host in our DFT code (16 atoms): 17 s on 16 vCPUs (AMD EPYC).", "HSE06 relaxation of the host's own cell in our DFT code (16 atoms): 30 s on 8 vCPUs (AMD EPYC).", "HSE06 band edges of the host in our DFT code (16 atoms): 30 s on 8 vCPUs (AMD EPYC).", "DD-RSH-CAM single point, with a search for lower states, in our DFT code, 2 runs (64 to 65 atoms): 166 to 1,017 s each on 8 vCPUs (AMD EPYC, Intel Xeon).", "DD-RSH-CAM relaxation, with a search for lower states, in our DFT code, 7 runs (64 to 65 atoms): 114 to 2,448 s each on 8 vCPUs (AMD EPYC, Intel Xeon).", "DD-RSH-CAM band edges of the host in our DFT code (16 atoms): 21 s on 16 vCPUs (AMD EPYC).", "DD-RSH-CAM relaxation of the host's own cell in our DFT code (16 atoms): 45 s on 8 vCPUs (AMD EPYC).", "HSE06 single point of a reference in our DFT code (1 atoms): 11 s on 8 vCPUs (AMD EPYC).", "r²SCAN single point, with a search for lower states, in our DFT code, 4 runs (64 to 65 atoms): 37 to 323 s each on 8 vCPUs (AMD EPYC, Intel Xeon).", "r²SCAN single point of a reference in our DFT code (1 atoms): 4 s on 8 vCPUs (AMD EPYC).", "G₀W₀ of the host in our DFT code (16 atoms): 35 s on 16 vCPUs (AMD EPYC).", "G₀W₀ of a doped supercell in our DFT code (65 atoms): 194 s on 16 vCPUs (Intel Xeon)."]}